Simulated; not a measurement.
{"property": "adsorption energy", "adsorbate": "HfF4", "adsorbate_name": "hafnium tetrafluoride", "adsorbate_formula": "F4Hf", "surface": "amorphous SiO₂ with 4.1 OH per nm²", "series": ["Adsorption of compounds of Hf on amorphous SiO₂ with 4.1 OH per nm², changing the ligands", "Adsorption of the compounds MF4 on amorphous SiO₂ with 4.1 OH per nm², changing the central atom M", "Adsorption of HfF4 on hydroxylated amorphous oxides, changing the oxide", "Adsorption of HfF4 on the metals, nitrides and oxides that meet in selective deposition, changing the surface", "Adsorption of HfF4 on amorphous SiO₂, changing how the surface is ended"], "definition": "The energy of the slab with one adsorbate, less those of the relaxed clean slab and the free adsorbate, so that a negative one means binding. It has no zero-point, thermal or spin–orbit term.", "method": "Plane-wave PAW DFT, with a dipole correction and Gaussian smearing of 0.01 eV, extrapolated to none. r²SCAN+rVV10 relaxed the slabs at a cutoff of 570 eV with the Γ point. rev-vdW-DF2, RPBE-D3, HSE06-D3 and ωB97M-V are self-consistent single points on those structures, at 510 eV (570 for ωB97M-V). D3 is the dftd3 library's, with zero damping for RPBE and Becke–Johnson damping for HSE06. The free adsorbate is in a box, at Γ. The DFT code's cutoffs are the middle of a smooth edge, and its single points have its search for lower electronic states. The slab's runs have no spin, and that with the adsorbate was tested for a magnetic state.", "slab": "The slab was cut from a glass that the learned potential PET-MAD-S 1.6 quenched from the melt, and that r²SCAN+rVV10 relaxed to zero stress. Its lower part is held, and the cut bonds there are capped with H or OH. That potential chose which silanols to condense, and annealed the top, and r²SCAN+rVV10 then chose among several forms. Its cell has 60 O, 29 Si and 12 H, and one adsorbate on one side, which is 0.69 per nm².", "search": "The learned potential PET-MAD with D3 and another learned potential proposed poses from 208 starts and 48 further moves. DFT took a few steps in 10 trials, and went on to relax 3. The search was for the whole molecule, and didn't look for its reactions, whose products may lie much lower. Starts were put in contact, so a barrier may lie between the gas and a structure here.", "known_errors": "Against 14 measured energies of small molecules on hydroxylated silica, r²SCAN+rVV10 failed our check. It missed them by 0.51 eV on average (95% of their mean), mostly binding too strongly, and changes between like cases by 0.30 eV (326%). The other methods' errors in the energies were 83% in rev-vdW-DF2, 78% in RPBE-D3, 101% in HSE06-D3 and 93% in ωB97M-V. All but one of those cases set a powder against the best site of a small patch of glass, which has deep hollows and strained Si. They leave out additions across a Si–O bond, by a rule made after the first results. On quartz, the one crystal, r²SCAN+rVV10's error was 5%. None of those adsorbates had F or Hf. In 76 adsorptions of molecules on silicon and, less often, its oxide and nitride, mostly weak ones, the mean differences from our values corrected to CCSD(T) were 8% (0.05 eV) for r²SCAN+rVV10, 10% for rev-vdW-DF2, 12% for ωB97M-V, 15% for RPBE-D3 and 17% for HSE06-D3. In 70 random cases, two searches that were at least as thorough as this one differed by over 0.05 eV in five (by up to 1.2 eV, or about 50%), and in a sixth only one of them found a minimum with the molecule whole. So a lower structure is missed in a few per cent or more. In 25 cases, 1.3 to 2 times the area moved the energy by 0.02 eV on average (1%), and 0.19 at most. In 27 cases on nine crystalline faces, a slab half as thick again moved it by 0.01 eV on average (1%) and 0.08 at most, but on rutile TiO₂(110) the thickness moved it by up to 0.3 eV (12%). ", "notes": ["This is one patch of 1.5 nm² of one glass, whose sites differ from each other and from other patches'. It has strained small rings, and hollows about 5 Å deep.", "Relaxed again without the adsorbate, the slab ended 0.02 eV below its first form in r²SCAN+rVV10, and the energies count from that lower one.", "The energies here count from a higher, metastable form."], "adsorption_energy_eV": {"r²SCAN+rVV10": -1.68, "rev-vdW-DF2": -1.3, "RPBE-D3": -1.01, "HSE06-D3": -1.49, "ωB97M-V": -1.63}, "agreement": "The 5 functionals agree on the sign. They span 0.67 eV, or 40% of r²SCAN+rVV10's value.", "log10_of_the_desorption_rate_per_s": {"about": "Only an estimate, which takes the binding energy for the barrier. Its prefactor of 1e16 per second is assumed, and could be off by two or three powers of ten. Each 0.1 eV of error in the energy is about another, and r²SCAN+rVV10 mostly binds too strongly, so the true rate is probably higher, and may lie outside the range. A reaction may come first.", "150 °C": {"r²SCAN+rVV10": -4, "range_over_the_functionals": [-4, 4]}, "300 °C": {"r²SCAN+rVV10": 1, "range_over_the_functionals": [1, 7]}}, "in_r²SCAN+rVV10": {"geometry": {"about": "A bond here is a distance within 0.4 Å of the sum of two covalent radii, or 0.3 Å with H.", "binding": "Its Hf is bonded to 2 O of the surface. It accepts 2 hydrogen bonds.", "bonds_to_the_surface": {"adsorbate Hf (which had bonds to 4 F) to surface O (which had bonds to 1 H and 1 Si)": {"ang": [2.29, 2.35], "bond_index_ICOBI": [0.3, 0.27]}}, "hydrogen_bonds_ang": [{"surface O–H···F": 1.82}, {"surface O–H···F": 1.94}], "height_of_its_lowest_F_over_the_outermost_O_ang": 0.43, "its_most_changed_bonds_free_and_adsorbed_ang": {"Hf–F": [[1.886, 1.997], [1.886, 1.926], [1.886, 1.921], [1.886, 1.89]]}, "largest_move_in_the_slab_but_for_H_ang": {"O": 0.27}, "shortest_distance_to_its_periodic_images_ang": 8.57}, "parts_of_the_energy_eV": {"straining_the_slab": 0.57, "straining_the_adsorbate": 0.83, "joining_the_two_in_those_shapes": -3.08}, "rVV10's_term_within_the_whole_eV": -0.26, "bader_charges_e": {"net_on_the_adsorbate's_atoms": -0.1, "at_its_closest_bonds_before_and_after": {"adsorbate Hf (which had bonds to 4 F)": [2.78, 2.83], "surface O (which had bonds to 1 H and 1 Si)": [-1.47, -1.44]}}, "dipole_of_the_free_adsorbate_debye": 0.01, "shift_of_the_vacuum_level_on_adsorption_eV": 1.0, "vibrations": {"about": "Harmonic and unscaled. The slab is fixed but for atoms bonded to the adsorbate (unless 6.5 or more times as heavy as their partner), so some modes are partly the slab's. The zero-point change is with all of it fixed. The adsorbed list has only modes with over 12% of their kinetic energy on the adsorbate, so it may lack the Hf–O stretching against the surface, in which mostly the slab's lighter atom moves. Modes against the surface are rough, and those under 100 cm⁻¹ aren't listed.", "free_per_cm": [682, 663, 661, 661, 173, 173, 164, 163, 163], "adsorbed_per_cm": [686, 657, 619, 606, 591, 521, 222, 212, 205, 172, 165, 143], "change_of_zero_point_energy_on_adsorption_eV": 0.03}, "other_relaxed_structures": [{"binding": "Its Hf is bonded to 2 O of the surface. It accepts 1 hydrogen bond.", "closest_bonds": ["adsorbate Hf (which had bonds to 4 F) to surface O (which had bonds to 1 H and 1 Si), 2.36 Å", "adsorbate Hf (which had bonds to 4 F) to surface O (which had bonds to 1 H and 1 Si), 2.50 Å"], "energy_from_the_same_zero_eV": -1.52}, {"binding": "Its Hf is bonded to 1 O of the surface. It accepts 1 hydrogen bond.", "closest_bonds": ["adsorbate Hf (which had bonds to 4 F) to surface O (which had bonds to 1 H and 1 Si), 2.25 Å"], "energy_from_the_same_zero_eV": -1.35}], "structure": {"about": "In Å, from the slab's nearest atom, with z along the outward normal.", "cell_ang": [[12.048, 0.0, 0.0], [-0.184, 12.041, 0.0], [0.0, 0.0, 32.0]], "adsorbate": ["Hf -1.31 3.25 1.15", "F -2.90 2.48 1.91", "F -0.85 1.61 0.11", "F -0.03 2.97 2.51", "F -1.44 5.17 1.22"], "nearest_atoms_of_the_slab": ["H 0.00 0.00 0.00", "H -3.71 1.30 0.61", "H 0.34 2.99 -0.95", "O 0.15 3.84 -0.52", "O -2.72 3.63 -0.70", "H -3.36 2.87 -0.69", "O 0.13 -0.79 -0.55", "O -3.94 1.42 -0.32", "O -1.45 5.69 -1.61", "O -2.39 -0.52 -1.47", "Si -0.83 -0.82 -1.84", "Si 0.05 5.16 -1.52", "Si -2.91 4.97 -1.61", "O -0.45 0.33 -2.92", "O 1.03 6.31 -0.92", "O -4.04 5.90 -0.97", "Si -3.76 0.34 -1.51"]}}, "orbital_levels_from_the_vacuum_eV": {"about": "A thin slab's edges differ from a thick crystal's, and may be those of either face. An empty level within 1.2 eV of the vacuum is left out.", "r²SCAN+rVV10": {"free_adsorbate": {"highest_filled": -10.6, "lowest_empty": -1.22}, "clean_slab_on_the_mesh": {"highest_filled": -7.92, "lowest_empty": -1.74}, "with_the_adsorbate_on_the_mesh": {"highest_filled": -9.1, "lowest_empty": -2.71, "shares_of_those_on_the_adsorbate": [0.0, 0.01]}}, "HSE06": {"free_adsorbate": {"highest_filled": -11.78, "lowest_empty": -1.29}, "clean_slab_on_the_mesh": {"highest_filled": -8.86, "lowest_empty": -1.55}, "with_the_adsorbate_on_the_mesh": {"highest_filled": -10.04, "lowest_empty": -2.52, "shares_of_those_on_the_adsorbate": [0.0, 0.01]}}}, "runs_below": "They are those on the slab with its adsorbate, and any that ran out of memory. The references' had like inputs, and are left out with their warnings. The first steps were stopped after six on purpose, which the DFT code can call a failure.", "run_times": ["relaxations with a learned potential, and not DFT (106 atoms): 13 s on one shared H100.", "search for poses with the learned potential PET-MAD-S 1.6.0 and D3 (106 atoms): 1,228 s on 16 vCPUs (AMD EPYC).", "r²SCAN+rVV10 first steps from several poses in the DFT code, 3 runs (106 atoms): 167 to 480 s each on 8 vCPUs (AMD EPYC).", "r²SCAN+rVV10 relaxation, 3 runs (106 atoms): 46 to 125 s each on 8 vCPUs (AMD EPYC).", "r²SCAN+rVV10 forces at displaced structures, for vibrations, in the DFT code (106 atoms): 1,500 s on 8 vCPUs (AMD EPYC).", "run in the DFT code that needed more memory: 183 s on 8 vCPUs (AMD EPYC).", "r²SCAN+rVV10 single point (106 atoms): 120 s on 16 vCPUs (AMD EPYC).", "r²SCAN+rVV10 single point, 2 runs (106 atoms): 180 to 208 s each on 8 vCPUs (AMD EPYC).", "rev-vdW-DF2 and RPBE single points (106 atoms): 39 s on 8 vCPUs (AMD EPYC).", "HSE06 single point (106 atoms): 15 s on one H100.", "ωB97M-V single point (106 atoms): 27 s on one H100."]}